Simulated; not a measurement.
{"formula": "SrBi2Ta2O9", "space_group": "Aea2", "property": "Seebeck coefficient against doping and temperature", "of": {"carriers": "electrons"}, "method": {"name": "Boltzmann equation at a constant relaxation time, on HSE06's bands with spin–orbit coupling, as our own script fitted them to its levels and r²SCAN's", "program": "The DFT code and BoltzTraP2 26.3.1", "known_error": "In our only tests with gaps over 1 eV in r²SCAN, on three oxides and TiCoSb, whose gaps reach 2.2 eV, it fell short of all 14 measured coefficients, typically by a third."}, "notes": ["BoltzTraP2 interpolated the bands from 159 k-points that symmetry leaves distinct, and misses further points near the edges by about 2 meV.", "Each mass is that of one parabolic band with as many electrons and the same conductivity or Seebeck coefficient.", "While one sign of carrier conducts, the coefficient depends on how the relaxation time changes with energy, and not on its length. The second set of values has scattering in proportion to the density of states, which in doped crystals missed measurements by more, nearly always falling short, and sometimes had the wrong sign.", "Doping only moves the Fermi level in the static crystal's bands, which is crude at 10²¹ per cm³. Phonon drag and polarons are left out, and whether the crystal can be so doped or so heated isn't calculated."], "caution": "Some of these results are doubtful; see the notes after them.", "values": {"net_doping_per_cm3": [1e+18, 1e+19, 1e+20, 1e+21], "seebeck_coefficient_microvolt_per_K": {"300 K": [-472, -276, -112, -31], "600 K": [-581, -385, -205, -64], "900 K": [-646, -448, -258, -93]}, "seebeck_coefficient_with_scattering_by_density_of_states_microvolt_per_K": {"300 K": [-444, -246, -49, -16], "600 K": [-513, -315, -129, -37], "900 K": [-571, -374, -186, -55]}, "seebeck_coefficient_by_axis_microvolt_per_K": {"a": {"300 K": [-473, -276, -109, -30], "600 K": [-583, -386, -208, -62], "900 K": [-648, -450, -260, -90]}, "b": {"300 K": [-513, -336, -214, -66], "600 K": [-634, -436, -232, -91], "900 K": [-670, -472, -272, -112]}, "c": {"300 K": [-472, -276, -114, -31], "600 K": [-579, -383, -202, -66], "900 K": [-643, -446, -255, -96]}}, "conductivity_over_relaxation_time_1e18_per_ohm_m_s": {"300 K": [0.052, 0.52, 4.8, 40], "600 K": [0.047, 0.47, 4.5, 39], "900 K": [0.044, 0.44, 4.3, 38]}, "conductivity_over_relaxation_time_by_axis_1e18_per_ohm_m_s": {"a": {"300 K": [0.075, 0.75, 6.9, 62], "600 K": [0.068, 0.68, 6.5, 59], "900 K": [0.064, 0.64, 6.3, 56]}, "b": {"300 K": [0.00021, 0.002, 0.034, 0.27], "600 K": [0.00033, 0.0034, 0.039, 0.34], "900 K": [0.00037, 0.0037, 0.038, 0.36]}, "c": {"300 K": [0.081, 0.8, 7.5, 58], "600 K": [0.073, 0.72, 6.9, 57], "900 K": [0.067, 0.67, 6.5, 56]}}, "fermi_level_above_the_conduction_band_bottom_eV": {"300 K": [-0.09, -0.02, 0.07, 0.3], "600 K": [-0.22, -0.1, 0.04, 0.3], "900 K": [-0.39, -0.21, -0.01, 0.28]}, "conductivity_mass_in_electron_masses": {"300 K": [0.54, 0.55, 0.59, 0.7], "600 K": [0.6, 0.6, 0.63, 0.72], "900 K": [0.64, 0.65, 0.66, 0.75]}, "seebeck_mass_in_electron_masses": {"300 K": [0.85, 0.84, 0.89, 1.0], "600 K": [0.99, 0.99, 1.1, 1.1], "900 K": [1.1, 1.1, 1.1, 1.1]}, "highest_power_factor_over_relaxation_time_1e10_W_per_m_K2_s": {"300 K": 9.5, "600 K": 24, "900 K": 39}, "doping_at_that_power_factor_per_cm3": {"300 K": 3e+20, "600 K": 3e+20, "900 K": 4e+20}, "seebeck_coefficient_at_that_power_factor_microvolt_per_K": {"300 K": -81, "600 K": -129, "900 K": -150}, "with_a_coefficient_of_at_least_100_microvolt_per_K": {"highest_power_factor_over_relaxation_time_1e10_W_per_m_K2_s": {"300 K": 7.0}, "doping_at_that_power_factor_per_cm3": {"300 K": 2e+20}, "seebeck_coefficient_at_that_power_factor_microvolt_per_K": {"300 K": -100}}, "gap_of_these_bands_eV": 3.72}, "structure": {"cell": {"a": 5.554, "b": 25.159, "c": 5.585}, "sites": [["Sr", "4a", 0, 0, 0], ["Bi", "8b", -0.0065, 0.2003, 0.1081], ["Ta", "8b", -0.0004, 0.0833, 0.5016], ["O", "4a", 0, 0, 0.4866], ["O", "8b", -0.0113, 0.158, 0.477], ["O", "8b", 0.2384, 0.076, 0.2304], ["O", "8b", 0.2405, 0.4256, 0.2508], ["O", "8b", 0.2545, 0.2499, 0.8035]], "relaxed_in": "r²SCAN", "starting_structure": "a calculated one from the Open Quantum Materials Database"}, "ground_state": {"method": "r²SCAN", "program": "dft", "energy_above_hull_meV_per_atom": 5, "magnetic_order": "none"}, "notes_on_the_results": {"notes": ["The bands are r²SCAN's, corrected by a fit to HSE06's own levels at 48 k-points. Near the edges the fit misses a point that is left out of it by about 13 meV, on average.", "The bands have a gap of 3.72 eV, against a gap of 2.84 eV in r²SCAN with spin–orbit coupling.", "Within 0.3 eV of their bottom, the conduction bands have minima at the zone-boundary point k = (0, 1, 0) (one valley), at the zone-boundary point k = (0, 1, 0) (one valley, 0.11 eV higher) and at the zone-boundary point k = (0, 1, 0) (one valley, 0.13 eV higher). Here k is in the reciprocal axes of the conventional cell. Near the valence band's top the fit misses one of HSE06's own levels by 68 meV. Near the conduction band's bottom the fit misses one of HSE06's own levels by 30 meV, so a valley there may be only the fit's, and the electrons' masses and coefficients may be well off. Valleys with a barrier of under 15 meV between them count as one.", "The values without an axis are for grains of all orientations side by side. It can conduct under 5% as well along b as it does at best, so the coefficient there is of little use.", "The highest power factor is sought among the dopings of 10¹⁷ to 10²¹ per cm³ that give the coefficient the carriers' own sign, and leave the Fermi level within 0.5 eV of the gap. At 300 K its coefficient is under 100 μV/K in size, so the carriers' own conduction of heat would leave a poor thermoelectric.", "The remaining notes are on the crystal's structure and ground state.", "The crystal lies 5 meV per atom above another structure of this formula, a measured one (COD 1525918) in space group Cmc2_1.", "Without spin–orbit coupling, a wide gap in r²SCAN of an oxide of Bi is typically within about 10% of the measured edge of absorption."]}, "run_times": {"this_property": ["r²SCAN+SOC single point with band energies, 7 runs (28 atoms, 32 k-points): from 30 s (bands at 8 k-points) to 2.0 min (bands at 62 k-points) on 16 vCPUs (AMD EPYC), summing to 8.2 min.", "Gaussian-process model of a hybrid's correction to the bands, 4 runs: 2 to 3 s each on 4 vCPUs (AMD EPYC), summing to 9 s.", "HSE06+SOC single point with band energies, 7 runs (28 atoms, 15 k-points, bands at 6 k-points, light settings): 1.9 to 2.4 min each on 32 vCPUs (AMD EPYC), summing to 16 min.", "BoltzTraP2, band interpolation and Boltzmann transport (28 atoms, 44 bands, 159 irreducible k-points): 9 s on 4 vCPUs (AMD EPYC).", "BoltzTraP2, band interpolation and search for valleys (28 atoms, 44 bands, 159 irreducible k-points): 3 s on 4 vCPUs (AMD EPYC).", "Together these used 11 vCPU-hours."]}}